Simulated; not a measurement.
{"formula": "BaPd2Ga5", "space_group": "Immm", "property": "plasma frequency and Fermi velocity", "method": {"name": "r²SCAN", "program": "The DFT code and BoltzTraP2 26.3.1", "known_error": "In our tests on 28 metals, its plasma frequencies missed the measured ones by 13% in the median and were mostly too high, most of all in the magnets Fe and FeSn, at 1.7 and 2.6 times the measured."}, "notes": ["BoltzTraP2 interpolated the bands from 1976 irreducible k-points. The sums over the Fermi surface are at 300 K, without spin–orbit coupling. The plasma frequency is Drude's, unscreened. All electrons are taken to have one mean free path λ, which isn't calculated. Correlations that make electrons heavier are left out."], "structure": {"cell": {"a": 4.248, "b": 7.213, "c": 10.318}, "sites": [["Ba", "2a", 0, 0, 0], ["Pd", "4j", 0.5, 0, 0.2681], ["Ga", "2d", 0.5, 0, 0.5], ["Ga", "8l", 0, 0.1891, 0.3472]], "relaxed_in": "r²SCAN", "starting_structure": "a calculated one from the Alexandria database"}, "values": {"plasma_frequency_eV": 4.9, "rms_fermi_velocity_1e5_m_per_s": 7.73, "resistivity_times_mean_free_path_1e-16_ohm_m2": 17.0, "lowest_plasma_frequency_eV": 4.07, "highest_plasma_frequency_eV": 5.68, "resistivity_times_mean_free_path_along_best_axis_1e-16_ohm_m2": 12.8, "resistivity_times_mean_free_path_along_worst_axis_1e-16_ohm_m2": 23.0}, "ground_state": {"method": "r²SCAN", "program": "dft", "energy_above_hull_meV_per_atom": 36, "magnetic_order": "none"}, "notes_on_the_results": {"notes": ["The plasma frequency is 5.68 eV along a, 4.81 along c and 4.07 along b, with a root mean square of 4.90. On their own k-mesh, these sums have 0.30 states per eV and atom at the Fermi level.", "The resistivity times λ is 12.8 × 10⁻¹⁶ Ω m² along a, 18.3 along c and 23.0 along b, with a harmonic mean of 17.0."]}, "run_times": {"this_property": ["r²SCAN single point with band energies (8 atoms, 288 k-points, bands at 98 k-points): 24 s on 4 vCPUs (AMD EPYC).", "r²SCAN single point with band energies, 6 runs (8 atoms, 288 k-points): from 15 s (bands at 244 k-points) to 40 s (bands at 1,976 k-points) on 16 vCPUs (AMD EPYC), summing to 2.1 min.", "BoltzTraP2, band interpolation and Boltzmann transport, 4 runs (8 atoms, 4 bands): from 6 s (98 irreducible k-points) to 27 s (1,976 irreducible k-points) on 4 vCPUs (AMD EPYC), summing to 47 s.", "Together these used 38 vCPU-minutes."]}}